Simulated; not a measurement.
{"material": "amorphous Ge₃₂Si₁₈Te₅₀", "family": "selector and phase-change alloys", "design": {"base": "Te", "second": "Si", "second_percent": 18, "third": "Ge", "third_percent": 32, "fourth": null, "fourth_percent": 0}, "nominal_atomic_percent": {"Ge": 32.0, "Si": 18.0, "Te": 50.0}, "method": "One cell of this glass, which learned potentials quenched from the melt and DFT then relaxed. One cell's values scatter about the glass's. The melts were cooled under a load, which was chosen to bring six trial glasses near their measured densities. So fast a quench leaves more disorder than a real glass has, and the composition may really crystallise or unmix. VASP then calculated the cells in r²SCAN+rVV10 at one k-point, without spin. A cell counts as relaxed if no force is over 0.15 eV/Å. A learned potential proposes how the ions follow a strain or a field, and directions in which it slides are pinned. That can leave one cell's modulus a fifth too high. The moduli are Voigt's averages, an upper bound. Neighbours are counted within 0.4 Å of the sum of their covalent radii but not across four-membered rings, and their means are over the atoms. The mean bond length averages each kind of bond's median. The formation energy is from the elements' crystals and molecules, whose runs had their own cutoff and k-meshes, with no correction. The electrons' responses are plain r²SCAN's. The spectrum is of independent electrons on a finer mesh, with the empty bands raised by HSE06's shift. Tauc's line is fitted where α is 100,000 to 400,000 per cm. The index is at 1550 nm, from that spectrum alone. The index leaves out the defects' absorption, below the Tauc gap or under 0.25 eV in r²SCAN. A nearly gapless cell's index can be a fifth from the others'.", "check_against_measurements": {"summary": "Against measurements on chalcogenide films and glasses, this method's mean error, and its root-mean-square error in a change, were: density 3% low and 4% (32 cases, and 1 with no value); Young's modulus 14% low and 20% (32 cases); index 7% high and 11% (18 cases); dielectric constant κ 4% high and 24% (8 cases, and 2 with no value); Tauc gap 22% low and 29% (27 cases). Over amorphous materials of all sorts, they were 1% high and 2% for 50 bond lengths, and 1% high and 13% for 53 coordination numbers. Between like materials the Tauc gap did no better than predicting no change. There were too few cases to judge dielectric constant κ. No formation energy or thermal conductivity was compared.", "properties": {"density": {"bar": "met", "least_change_taken_as_resolved": "10%"}, "Young's modulus": {"bar": "missed, with an error in a change of 20%, against a bar of 13% and 44% for predicting no change", "least_change_taken_as_resolved": "22%"}, "refractive index": {"bar": "missed, with an error in a change of 11%, against a bar of 3.5% and 22% for predicting no change", "least_change_taken_as_resolved": "13%"}, "mean bond length": {"bar": "missed, with an error in a change of 2.7% among films, against a bar of 2% and 22% for predicting no change", "least_change_taken_as_resolved": "4%"}, "mean coordination number": {"bar": "missed, with an error in a change of 13% (15% among films), against a bar of 10% and 69% for predicting no change", "least_change_taken_as_resolved": "17%"}}, "failed": {"Tauc gap, between like materials": "an error in a change of 29%, against a bar of 9% and 24% for predicting no change"}}, "atoms_in_the_cell": {"Ge": 32, "Si": 18, "Te": 50}, "density_g_per_cm3": 4.97, "youngs_modulus_gpa": 30.46, "mean_coordination": 3.02, "mean_bond_length_angstrom": 2.585, "formation_energy_ev_per_atom": 0.068, "static_dielectric_constant": 22.624, "refractive_index": 4.335, "tauc_gap_ev": 0.502, "bulk_modulus_gpa": 22.286, "shear_modulus_gpa": 11.971, "electronic_dielectric_constant": 15.052, "hse06_gap_between_levels_at_gamma_ev": 0.737, "failures": [], "structure_from_the_learned_potential": {"cubic_cell_side_angstrom": 14.53, "positions_angstrom": {"Ge": [[8.971, 12.702, 0.427], [6.651, 5.575, 1.511], [4.966, 4.253, 2.723], [10.725, 1.708, 12.541], [4.299, 5.699, 9.079], [13.868, 8.212, 3.265], [10.003, 7.64, 2.662], [9.909, 0.24, 1.595], [0.692, 8.453, 6.765], [12.853, 12.406, 3.906], [8.882, 5.439, 2.695], [4.014, 13.428, 6.49], [2.801, 3.559, 5.478], [9.468, 10.255, 13.903], [0.894, 1.195, 10.398], [11.005, 12.572, 8.596], [4.135, 9.886, 9.317], [6.471, 8.057, 1.932], [1.072, 7.041, 4.74], [6.873, 11.858, 11.399], [5.005, 11.484, 0.491], [8.922, 10.341, 11.294], [10.833, 8.397, 0.504], [9.509, 14.382, 11.496], [8.076, 8.848, 3.644], [8.71, 7.618, 11.423], [0.001, 10.552, 3.703], [1.251, 10.858, 1.53], [6.071, 5.415, 6.847], [14.357, 13.418, 7.492], [4.786, 7.442, 12.526], [8.454, 11.393, 3.857]], "Si": [[11.754, 7.668, 4.306], [12.218, 0.916, 1.311], [6.609, 13.258, 9.407], [4.525, 14.306, 9.915], [7.174, 12.022, 7.453], [4.735, 3.737, 12.226], [12.33, 7.406, 9.223], [2.973, 1.738, 3.857], [9.991, 3.386, 2.146], [3.74, 14.003, 12.114], [12.711, 6.403, 12.551], [13.007, 4.517, 11.163], [4.479, 1.803, 8.735], [4.585, 5.067, 4.958], [13.034, 9.019, 7.632], [4.754, 11.831, 12.585], [8.984, 5.469, 5.126], [13.248, 8.447, 0.893]], "Te": [[13.798, 10.693, 14.392], [10.918, 12.165, 11.428], [9.918, 6.655, 9.175], [2.325, 2.898, 8.008], [13.442, 11.142, 8.944], [5.644, 0.989, 6.642], [6.634, 5.136, 13.325], [5.996, 7.704, 10.086], [8.577, 0.345, 9.137], [1.458, 2.257, 1.887], [10.39, 6.241, 13.563], [6.82, 12.735, 2.084], [12.941, 8.602, 11.368], [4.422, 9.658, 2.424], [8.555, 13.288, 5.743], [4.046, 1.654, 13.51], [10.612, 3.667, 10.829], [0.08, 3.025, 12.308], [3.691, 7.41, 4.862], [1.608, 10.653, 5.713], [1.264, 13.564, 12.0], [13.8, 5.352, 8.927], [2.383, 8.494, 0.954], [5.281, 11.097, 6.041], [2.161, 8.009, 8.897], [14.1, 14.08, 2.251], [11.374, 9.648, 5.841], [12.212, 13.856, 5.933], [8.069, 3.628, 6.545], [5.322, 1.691, 2.937], [2.83, 4.663, 1.298], [2.944, 5.453, 11.677], [12.64, 0.251, 13.486], [6.04, 3.443, 10.008], [7.387, 13.964, 12.966], [13.054, 0.513, 9.264], [9.131, 1.624, 3.737], [2.776, 12.906, 8.757], [10.815, 11.436, 2.523], [7.688, 7.543, 5.966], [2.095, 14.109, 4.824], [14.384, 6.414, 14.427], [8.965, 2.24, 0.009], [0.444, 4.554, 5.013], [11.471, 5.501, 5.592], [7.108, 9.072, 14.13], [12.485, 3.362, 1.856], [2.844, 12.895, 1.113], [3.13, 10.027, 11.882], [8.872, 10.423, 8.393]]}}, "structure_relaxed_by_dft": {"cubic_cell_side_angstrom": 14.545, "positions_angstrom": {"Ge": [[8.954, 12.63, 0.732], [6.729, 5.787, 1.361], [5.125, 4.351, 2.614], [10.59, 1.711, 12.693], [4.289, 5.627, 8.947], [13.846, 8.31, 3.266], [9.951, 7.648, 2.765], [9.926, 0.249, 1.771], [0.698, 8.422, 6.711], [12.975, 12.53, 3.941], [8.782, 5.455, 2.84], [4.251, 13.356, 6.269], [2.878, 3.523, 5.401], [9.424, 10.262, 14.055], [0.815, 1.324, 10.376], [10.85, 12.489, 8.712], [4.232, 9.682, 9.215], [6.323, 8.251, 2.093], [1.018, 7.011, 4.67], [6.793, 11.801, 11.483], [5.007, 12.016, 0.314], [8.914, 10.371, 11.49], [10.777, 8.386, 0.598], [9.363, 14.368, 11.716], [8.074, 8.989, 3.699], [8.693, 7.671, 11.462], [0.06, 10.646, 3.666], [1.196, 10.995, 1.414], [6.019, 5.586, 6.783], [14.375, 13.565, 7.612], [4.857, 7.021, 12.578], [8.651, 11.447, 4.206]], "Si": [[11.748, 7.763, 4.353], [12.2, 0.99, 1.367], [6.625, 13.226, 9.503], [4.484, 14.205, 9.761], [7.296, 12.02, 7.581], [4.614, 3.481, 11.995], [12.372, 7.4, 9.245], [3.139, 1.732, 3.749], [9.987, 3.443, 2.282], [3.558, 13.826, 11.875], [12.678, 6.412, 12.593], [12.952, 4.492, 11.245], [4.452, 1.656, 8.542], [4.593, 5.115, 4.845], [13.095, 9.045, 7.674], [4.553, 11.663, 12.489], [9.051, 5.522, 5.242], [13.207, 8.474, 0.908]], "Te": [[13.658, 10.747, 14.41], [10.907, 12.234, 11.52], [9.955, 6.697, 9.209], [2.273, 2.752, 7.883], [13.408, 11.188, 8.991], [5.792, 0.938, 6.529], [6.478, 4.738, 13.176], [6.045, 7.468, 10.112], [8.54, 0.367, 9.32], [1.575, 2.275, 1.814], [10.319, 6.285, 13.589], [6.964, 12.59, 2.533], [13.01, 8.591, 11.389], [4.472, 10.203, 2.273], [8.997, 13.244, 6.181], [3.765, 1.445, 13.288], [10.525, 3.644, 10.968], [0.042, 3.06, 12.416], [3.628, 7.424, 4.631], [1.667, 10.629, 5.69], [1.078, 13.465, 11.598], [13.731, 5.255, 8.97], [2.488, 8.767, 0.925], [5.65, 11.064, 5.9], [2.177, 7.83, 8.78], [14.116, 14.131, 2.179], [11.39, 9.705, 5.95], [12.488, 14.198, 5.83], [8.078, 3.801, 6.763], [5.452, 1.765, 2.725], [2.876, 4.672, 1.265], [2.89, 5.315, 11.543], [12.57, 0.281, 13.559], [5.982, 3.252, 9.846], [7.282, 13.795, 13.218], [12.981, 0.719, 9.252], [9.291, 1.679, 3.953], [2.96, 12.677, 8.47], [10.908, 11.47, 2.693], [7.779, 7.66, 6.008], [2.292, 14.072, 4.675], [14.358, 6.448, 14.472], [8.888, 2.226, 0.206], [0.489, 4.494, 4.929], [11.575, 5.614, 5.678], [7.069, 9.109, 14.227], [12.466, 3.468, 1.849], [2.645, 13.1, 0.837], [3.032, 9.859, 11.636], [8.923, 10.354, 8.619]]}}, "run_times": ["melt and quench on a learned NEP in LAMMPS, and an anneal on PET-MAD-S 1.6, 6 runs (100 atoms): 1,030 to 1,417 s each on 4 vCPUs (AMD EPYC).", "r²SCAN+rVV10 relaxation in VASP, 6 runs (100 atoms): 478 to 1,550 s each on 16 vCPUs (AMD EPYC, Intel Xeon).", "r²SCAN response to a field in VASP, 4 runs (100 atoms): 1,696 to 3,803 s each on 16 vCPUs (AMD EPYC).", "r²SCAN+rVV10 force constants in VASP, 3 runs (100 atoms): 576 to 745 s each on 16 vCPUs (AMD EPYC).", "r²SCAN+rVV10 elastic constants in VASP, 6 runs (100 atoms): 666 to 1,957 s each on 16 vCPUs (AMD EPYC, Intel Xeon).", "HSE06 levels in VASP, 4 runs (100 atoms): 152 to 185 s each on 16 vCPUs (AMD EPYC).", "r²SCAN optical spectrum in VASP, 4 runs (100 atoms): 386 to 479 s each on 16 vCPUs (AMD EPYC).", "r²SCAN+rVV10 force constants in VASP, with no result: 339 s on 16 vCPUs (AMD EPYC)."]}